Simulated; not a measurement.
{"formula": "Eu4NiRe2O12", "space_group": "R3m", "property": "magnetic moments under pressure", "method": {"name": "r²SCAN+U (U = 2.4 eV on Ni), from cells of slightly less and more volume with the shape and atoms relaxed, at 0 K", "program": "dft", "known_error": "In our tests of r²SCAN on three strongly magnetic metals, the net moment's fall with pressure was within 12% of the measured one in two of them, but three times too small in YFe₂, and in 29 crystals whose d ln m/d ln V was 1 or more, another meta-GGA found no magnetic order in half, and typically differed by a factor of two in the rest."}, "notes": ["The values leave out spin–orbit coupling.", "The remaining notes are on the crystal's structure and ground state.", "r²SCAN can make the volume of a compound of divalent Eu 5% too small.", "The magnetic orders were compared without spin–orbit coupling, which is strong on Re, and can change which is lowest.", "r²SCAN+U can choose the wrong magnetic order, or give one to a crystal that really has none."], "caution": "Some of these results are doubtful; see the notes after them.", "values": {"log_moment_slope_with_log_volume": 0.0, "hydrostatic_bulk_modulus_GPa": 98.9}, "structure": {"cell": {"a": 5.517, "c": 26.886}, "sites": [["Eu", "3a", 0, 0, 0], ["Eu", "3a", 0, 0, 0.1554], ["Eu", "3a", 0, 0, 0.4135], ["Eu", "3a", 0, 0, 0.565], ["Ni", "3a", 0, 0, 0.8687], ["Re", "3a", 0, 0, 0.2842], ["Re", "3a", 0, 0, 0.7708], ["O", "9b", 0.1609, 0.8391, 0.3197], ["O", "9b", 0.1702, 0.8298, 0.4844], ["O", "9b", 0.1695, 0.8305, 0.7387], ["O", "9b", 0.1758, 0.8242, 0.9053]], "relaxed_in": "r²SCAN+U (U = 2.4 eV on Ni)", "starting_structure": "a guess, made by putting other elements into another crystal's structure, and relaxing or resizing it with learned potentials"}, "ground_state": {"method": "r²SCAN+U", "program": "dft", "energy_above_hull_meV_per_atom": 121, "magnetic_order": "ferromagnetic", "kind_of_order_is_decided_in_this_method": false}, "notes_on_the_results": {"notes": ["With 2% less and more volume (steps of 0.02 in ln V), and the shape and atoms relaxed, in the same magnetic order, the pressure changes by +2.26 and −1.70 GPa, which is a bulk modulus of 98.9 GPa. Each 1% of volume changes a by 0.27% and c by 0.46%.", "The integral of the spin density's size, which is 1.59 μB per atom, changes by −0.01% when squeezed and by 0.00% when stretched, so d ln m/d ln V is 0.00. The net moment doesn't change.", "A small strain leads to a lower energy, so the structure may be unstable, and these results are for it with its symmetry kept.", "The remaining notes are on the crystal's structure and ground state.", "The lowest calculated mixture of competing phases rests on the fitted energy of Ni, with which that metal's compounds are usually off by 0.1 eV for each of its atoms, and seldom by over 0.3. Alloys and other metal-rich compounds of Ni are left out in r²SCAN+U, and one of them might lower the mixture.", "The magnetic order is undecided, since the lowest states are too close to rank with confidence.", "The Re ions lie on a symmetry axis and, by a rough count from the net moment, may have their d level partly filled. Uniform strains that split it led to no clearly lower state, but no run started from a Jahn–Teller distortion that alternates from ion to ion. So r²SCAN+U could have missed a gap that needs such a distortion, or an order of the orbitals or charges.", "r²SCAN puts europium's filled 4f states too high, which often closes a gap, and then makes its magnetic order unreliable. In that functional the crystal's electrons nearly fill whole bands, so the real one may well be a semiconductor.", "Spin–orbit coupling takes the ground state's density of states at the Fermi level from 0.64 to 1.07 per eV per atom. So large a change may come from a sharp peak, and is then unreliable."]}, "run_times": {"this_property": ["r²SCAN+U relaxation in a fixed cell, 7 runs (19 atoms, 392 k-points, spin-polarised): from 47 s (2 steps) to 4.3 min (6 steps) on 16 vCPUs (Intel Xeon), summing to 19 min."]}}